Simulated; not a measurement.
{"formula": "HgSnS", "space_group": "P2_1/m", "property": "phonon spectrum", "method": {"name": "harmonic phonons by finite displacements in r²SCAN+rVV10", "program": "The DFT code for the forces and phonopy 4.13 for the interpolation, with our own scripts for the force constants and sums", "known_error": "In our tests on crystals that r²SCAN makes metals without moments, the entropy at 298 K was typically 2% from the measured one and at worst 13% too low (13 crystals), the highest optical frequency at Γ, without any longitudinal shift, typically 4% and at worst 14% (14), and the zone's boundary wasn't tested."}, "notes": ["The force constants are from frozen waves at 8 distinct wavevectors, on a superlattice that is at least 7 Å across. The softest waves were calculated again with more k-points.", "The electrons are smeared by 0.15 eV, which weakens any anomaly that comes from the Fermi surface.", "The sums over the modes are given whether or not the crystal survives to each temperature, and leave out anharmonicity, thermal expansion and the electrons' part.", "The k-points can move a metal's low modes far: in our tests a denser mesh raised one by half in one metal, and made a large imaginary one real in another.", "An instability that the Fermi surface causes between the calculated wavevectors could be missed, as could a weak one to a uniform strain.", "The Debye temperature is that of a Debye spectrum with the same mean frequency, and can lie far from the usual one, which rests on the sound waves.", "A negative frequency is an imaginary one.", "Wavevectors q are in the reciprocal axes of the conventional cell.", "The values leave out spin–orbit coupling."], "caution": "Some of these results are doubtful; see the notes after them.", "values": {"has_imaginary_modes": false, "highest_frequency_cm-1": 282, "optical_frequencies_at_gamma_cm-1": [27, 32, 40, 48, 60, 71, 72, 76, 126, 187, 196, 211, 219, 243, 255], "frequencies_at_zone_boundary_cm-1": {"q = (0, 1/2, 1/2)": [11, 11, 30, 30, 60, 60, 61, 61, 87, 87, 109, 109, 180, 180, 216, 216, 243, 243], "q = (1/2, 1/2, 1/2)": [14, 14, 34, 34, 57, 57, 64, 64, 71, 71, 117, 117, 190, 190, 222, 222, 243, 243], "q = (1/2, 0, 1/2)": [17, 18, 23, 30, 48, 49, 52, 55, 67, 71, 80, 114, 193, 200, 204, 224, 252, 259], "q = (1/2, 1/2, 0)": [20, 20, 32, 32, 47, 47, 63, 63, 76, 76, 120, 120, 186, 186, 212, 212, 241, 241], "q = (0, 0, 1/2)": [21, 22, 28, 28, 31, 43, 47, 50, 55, 75, 76, 123, 187, 198, 209, 218, 257, 257], "q = (1/2, 0, 0)": [23, 23, 30, 36, 36, 41, 52, 56, 61, 67, 77, 116, 191, 199, 202, 220, 254, 282], "q = (0, 1/2, 0)": [23, 23, 35, 35, 44, 44, 74, 74, 82, 82, 106, 106, 188, 188, 231, 231, 239, 239]}, "dispersion_cm-1": {"(ζ, 0, 0)": {"ζ = 0": [0, 0, 0, 27, 32, 40, 48, 60, 71, 72, 76, 126, 187, 196, 211, 219, 243, 255], "ζ = 1/8*": [9, 10, 13, 27, 32, 39, 48, 59, 70, 72, 75, 123, 188, 198, 210, 219, 247, 255], "ζ = 1/4*": [17, 19, 24, 27, 34, 37, 50, 56, 67, 73, 74, 119, 189, 201, 207, 220, 254, 261], "ζ = 3/8*": [22, 23, 29, 31, 35, 40, 52, 54, 63, 69, 76, 117, 190, 200, 203, 220, 254, 276], "ζ = 1/2": [23, 23, 30, 36, 36, 41, 52, 56, 61, 67, 77, 116, 191, 199, 202, 220, 254, 282]}, "(0, ζ, 0)": {"ζ = 0": [0, 0, 0, 27, 32, 40, 48, 60, 71, 72, 76, 126, 187, 196, 211, 219, 243, 255], "ζ = 1/8*": [-6, 11, 20, 27, 38, 44, 48, 57, 71, 71, 87, 123, 191, 193, 217, 220, 240, 252], "ζ = 1/4*": [17, 24, 24, 29, 41, 46, 49, 69, 71, 73, 103, 117, 189, 193, 225, 227, 235, 245], "ζ = 3/8*": [22, 24, 32, 33, 43, 46, 59, 71, 73, 88, 107, 109, 188, 191, 230, 231, 236, 240], "ζ = 1/2": [23, 23, 35, 35, 44, 44, 74, 74, 82, 82, 106, 106, 188, 188, 231, 231, 239, 239]}, "(0, 0, ζ)": {"ζ = 0": [0, 0, 0, 27, 32, 40, 48, 60, 71, 72, 76, 126, 187, 196, 211, 219, 243, 255], "ζ = 1/8*": [7, 7, 12, 28, 31, 39, 48, 59, 68, 73, 76, 125, 187, 196, 210, 219, 244, 255], "ζ = 1/4*": [13, 14, 23, 28, 30, 36, 49, 57, 64, 74, 76, 124, 187, 197, 210, 219, 249, 257], "ζ = 3/8*": [18, 22, 25, 30, 33, 36, 50, 52, 58, 75, 75, 123, 187, 197, 209, 218, 254, 258], "ζ = 1/2": [21, 22, 28, 28, 31, 43, 47, 50, 55, 75, 76, 123, 187, 198, 209, 218, 257, 257]}}, "density_of_states": {"bin_width_cm-1": 20, "percent_of_modes": [7, 18, 15, 13, 4, 8, 1, 0, 0, 9, 7, 8, 8, 1, 0]}, "mean_frequency_cm-1": 110, "mean_frequency_by_element_cm-1": {"Hg": 40, "Sn": 92, "S": 197}, "debye_temperature_of_the_mean_frequency_K": 210, "widest_gap_cm-1": 54, "branch_groups": [{"branches": 12, "range_cm-1": [0, 126], "kinetic_energy_percent": {"Hg": 50, "Sn": 43}}, {"branches": 6, "range_cm-1": [180, 282], "kinetic_energy_percent": {"S": 86, "Sn": 14}}], "zero_point_energy_meV_per_atom": 20.4, "vibrational_free_energy_meV_per_atom": {"50 K": 17, "100 K": 7, "200 K": -28, "298 K": -74, "600 K": -260, "1000 K": -567}, "vibrational_entropy_J_per_K_mol_atoms": {"50 K": 14.0, "100 K": 25.5, "200 K": 40.5, "298 K": 49.9, "600 K": 67.0, "1000 K": 79.7}, "isochoric_heat_capacity_J_per_K_mol_atoms": {"50 K": 13.9, "100 K": 19.5, "200 K": 23.1, "298 K": 24.1, "600 K": 24.7, "1000 K": 24.9}, "isochoric_specific_heat_at_298_K_J_per_g_K": 0.206, "mean_on_site_force_constant_N_per_m": {"Hg": 24, "Sn": 84, "S": 80}, "rms_displacement_along_one_axis_at_298_K_Å": null, "rms_displacement_along_one_axis_at_0_K_Å": null, "rms_displacement_by_axis_at_298_K_Å": null}, "structure": {"cell": {"a": 6.29, "b": 3.923, "c": 7.184, "beta": 112.18}, "sites": [["Hg", "2e", 0.072, 0.25, 0.3725], ["Sn", "2e", 0.2454, 0.25, 0.005], ["S", "2e", 0.5005, 0.25, 0.7837]], "relaxed_in": "r²SCAN+rVV10", "starting_structure": "a calculated one from the Alexandria database"}, "ground_state": {"method": "r²SCAN+rVV10", "program": "dft", "energy_above_hull_meV_per_atom": 92, "magnetic_order": "none"}, "notes_on_the_results": {"notes": ["No mode is imaginary at the wavevectors that were calculated. Between them the interpolation dips to 10i cm⁻¹ in a few modes, which is probably its own error. Calculated directly at q = (1/4, 1/8, −1/4), where it gave 9i, the lowest mode is 14 cm⁻¹.", "The zone's boundary is listed only where a wave doubles the cell. The softest mode there has 91% of its kinetic energy on Hg. Hg moves furthest.", "The displacements are unsettled and may be far off, and the sums at 50 to 200 K are less sure than the rest, since they rest on the longest waves, which the interpolation makes too soft.", "It's calculated as a metal, without LO–TO splitting, so if the real crystal has a gap, the top of each band of modes may be too low.", "The dispersion's lines are in the reciprocal axes of the conventional cell, and run from Γ up to the wave that doubles the primitive cell. A point with * is interpolated, which is least sure for the lowest branches, and can make a real mode imaginary. On a superlattice under 10 Å across, a low mode with * can be off by half or more, as one was in our test of HfVGe. Here the interpolation may well make the lowest modes too soft.", "The remaining notes are on the crystal's structure and ground state.", "The ground state's bands, in r²SCAN+rVV10, touch or overlap only slightly, and that functional can close a real gap."]}, "run_times": {"this_property": ["r²SCAN+rVV10 single point, 84 runs: from 12 s (6 atoms, 640 k-points) to 7.2 min (48 atoms, 96 k-points) on 16 vCPUs, summing to 2.0 h.", "phonopy, phonon spectrum and thermal properties from given force constants (6 atoms): 3 s on 4 vCPUs (Intel Xeon).", "phonopy, phonon density of states from given force constants (6 atoms): 1 s on 4 vCPUs (AMD EPYC).", "phonopy, phonon dispersion from given force constants (6 atoms): 1 s on 4 vCPUs (AMD EPYC).", "Together these used 32 vCPU-hours."]}}